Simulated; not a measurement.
{"material": "amorphous SiO₂/largely crystalline HfO₂ with an oxide layer of 75% Ba and 25% Gd", "family": "dipole layers between amorphous silica and largely crystalline hafnia", "design": {"dopant": "Gd", "codopant": "Ba", "share": 75}, "added_cations_1e14_per_cm2": {"Ba": 5.44, "Gd": 1.81}, "method": "Learned potentials made this structure. NEP89 quenched the two films, and PET-MAD relaxed them, and then, with every mass set to 25 u, melted the middle of the stack at 5000 K, held it at 3200 K for 4.5 ps, cooled it to 1400 K in 9 ps and then to 100 K, and relaxed it. r²SCAN in VASP at 420 eV (PAW, Γ point, dipole correction) then relaxed it for up to 12 steps, towards 0.12 eV/Å. Atoms tagged 0 stayed where the potentials put them, and those tagged 2 moved as one body. A threshold shift is the vacuum step of a blank, which is the same stack with a layer of HfO₂, less this stack's. The learned potential is poor for open 4f shells, so it melted Y in place of Gd, and only the DFT relaxation tells the two apart. There Gd is trivalent, with its 4f electrons held in the core, so their levels are left out of the gap. Our DFT code has no PAW file of Eu, Gd or Yb with 4f in the core, so VASP calculated these cells. The undoped ones are our DFT code's.", "check_against_measurements": "This method missed its check: for six elements, differences between mean shifts were 0.32 V off, where 0.25 was allowed and predicting no change gives 0.44. That supports a large change's direction, and not its size. The other quantities are unchecked. No measured shift was compared for Ba. Measured with Gd alone, in other stacks: about −0.35 V from a cap of unknown dose, though +0.11 V without the gate's silicon overlayer (Caraveo-Frescas et al., Applied Physics Letters, 2012).", "limits": "There is no silicon channel, gate metal or fixed charge, and the layer was put at the interface by hand. The potentials have no explicit long-range electrostatics. PET-MAD's energies favour large dipoles more than r²SCAN's do, so it probably exaggerates differences between layers. The slab's free faces can set its gap. The melt's height is fixed by an assumed volume for each oxide, which the added thickness mostly repeats.", "note": "This is one small glass. Its step scatters from glass to glass by 0.6 to 1.2 V, depending on the layer, so only the mean of many is a prediction. A state's shares are of its weight inside VASP's PAW spheres, and another division would give other shares.", "zero_of_the_shifts": "The blank only adds HfO₂ to HfO₂, which should shift nothing, yet its vacuum step lies 0.26 ± 0.05 V from that of the stack with no layer, for an unknown cause. So the zero of these shifts is unsure by about that much, and those from the blank were mostly more negative than the measured ones.", "threshold_shift_of_all_cells_V": {"mean": -1.005, "standard_error": 0.079, "cells": 126, "mean_from_the_stack_with_no_layer": -0.74}, "r2SCAN": {"vacuum_step_hafnia_less_silica_eV": 0.506, "slab_gap_eV": 3.614, "highest_filled_state_shares": {"O": 0.95, "Si": 0.0, "Hf": 0.05, "Gd": 0.0, "Ba": 0.0}, "lowest_empty_state_shares": {"O": 0.57, "Si": 0.3, "Hf": 0.01, "Gd": 0.03, "Ba": 0.08}, "threshold_shift_V": -2.0, "largest_force_left_eV_per_angstrom": 0.118, "dopants": {"Ba": {"effective_coordination_number": 5.07, "oxygen_bond_angstrom": 2.687, "share_of_its_oxygens_on_Si": 0.56, "share_of_its_oxygens_on_Hf": 0.48}, "Gd": {"effective_coordination_number": 5.18, "oxygen_bond_angstrom": 2.289, "share_of_its_oxygens_on_Si": 0.1, "share_of_its_oxygens_on_Hf": 0.8}}, "Si_O_Si_bridges": 44, "oxygens_on_one_Si": 8, "O_O_bonds": 0}, "HSE06_on_that_structure": {"slab_gap_eV": 4.575}, "structure_from_the_learned_potentials": {"cell_angstrom": [10.5, 10.5, 30.0], "elements": "O Si Si O O Si Si O O Si O O Si O O O O O Si O O O O O O O O O Si O O Si O O O Si Si O O O Si O O O Si O O Si O O Si Si Si O Si O O O O Si O O Si Si Si O Si Si O O O O Hf Hf O Hf Hf O O O Hf Hf O O O O O O O O O O Hf O O O Hf Hf Hf O O O O O O Hf O Hf O O O O O O O O O Hf Hf Hf O O O Hf O O O Hf O O Hf Hf Hf O O Hf O O Hf O O Hf O Hf Gd O Ba O O O Ba Ba O Ba O O O Ba Gd O Ba", "tags": "10001011111010010011000010101010111011110000100001011100011010100010011012111211221212221212222112122111222112121122222121111112121121222211112211111111111111111", "positions_angstrom": [[10.309, 0.098, 10.131], [2.773, 7.508, 6.285], [5.548, 6.995, 7.089], [3.584, 1.217, 8.03], [2.577, 2.227, 10.202], [3.217, 6.475, 8.796], [10.403, 4.937, 10.739], [3.131, 3.12, 12.627], [4.005, 10.457, 10.396], [4.357, 10.098, 11.976], [7.987, 2.457, 9.655], [2.497, 7.604, 7.885], [3.213, 1.87, 13.735], [8.548, 8.969, 6.127], [0.393, 4.509, 6.864], [9.636, 2.369, 15.14], [6.854, 7.806, 7.601], [10.115, 5.268, 9.227], [3.831, 1.35, 9.616], [3.98, 8.509, 12.048], [9.142, 8.653, 8.698], [6.147, 5.694, 6.328], [2.276, 0.732, 5.898], [8.913, 0.657, 7.664], [1.373, 4.402, 11.105], [10.33, 0.14, 5.52], [1.764, 1.865, 14.487], [8.212, 4.478, 7.571], [0.5, 1.526, 15.47], [4.796, 1.503, 5.748], [9.286, 3.909, 11.261], [2.027, 4.667, 6.818], [2.972, 6.802, 10.363], [8.828, 0.808, 12.369], [5.184, 2.196, 10.002], [0.05, 9.358, 9.118], [5.371, 3.795, 9.764], [3.33, 0.46, 12.908], [9.303, 8.79, 11.669], [1.446, 7.864, 12.405], [6.69, 4.342, 7.028], [7.545, 0.778, 5.404], [4.416, 7.71, 6.133], [2.776, 3.269, 6.408], [8.988, 10.427, 11.105], [5.593, 3.934, 8.171], [2.401, 5.958, 5.85], [9.656, 5.201, 7.679], [9.346, 6.672, 7.068], [7.217, 3.059, 12.537], [8.824, 0.057, 6.132], [2.76, 3.552, 11.115], [0.128, 7.842, 11.436], [0.742, 8.179, 9.982], [1.202, 10.078, 6.225], [2.55, 5.073, 8.306], [4.798, 6.534, 8.45], [10.084, 6.302, 11.586], [4.03, 4.399, 10.479], [6.364, 1.635, 6.161], [6.667, 4.456, 10.501], [6.475, 1.238, 7.743], [7.764, 3.306, 11.058], [3.366, 1.736, 6.515], [7.773, 1.135, 8.727], [0.888, 9.844, 7.816], [2.965, 7.245, 11.943], [8.456, 7.984, 7.393], [6.737, 3.186, 5.916], [3.44, 6.18, 13.004], [7.751, 10.497, 9.964], [1.851, 8.677, 5.632], [4.491, 8.841, 20.396], [4.584, 2.168, 24.17], [7.876, 3.599, 18.858], [8.037, 5.207, 20.292], [1.079, 8.883, 20.31], [2.833, 1.02, 24.594], [0.186, 4.218, 18.63], [8.522, 1.48, 17.538], [2.831, 10.086, 23.067], [6.336, 10.084, 23.065], [9.759, 2.008, 20.18], [4.583, 3.421, 22.588], [4.852, 9.776, 18.68], [6.336, 8.711, 24.535], [9.834, 8.71, 24.546], [8.094, 8.673, 22.584], [2.862, 9.99, 20.878], [2.831, 6.272, 24.596], [7.212, 8.881, 16.467], [4.584, 0.696, 22.779], [9.831, 4.83, 23.071], [8.083, 5.949, 22.776], [6.334, 1.019, 24.593], [4.86, 7.233, 19.01], [8.17, 8.72, 20.529], [4.583, 7.419, 24.167], [10.403, 6.26, 17.984], [1.075, 8.673, 22.584], [8.086, 3.423, 22.586], [0.282, 10.431, 15.59], [6.336, 9.614, 21.005], [5.872, 6.378, 16.602], [1.082, 0.7, 22.778], [2.83, 4.832, 23.074], [4.582, 5.946, 22.78], [0.745, 3.249, 20.386], [6.24, 4.568, 20.931], [6.335, 3.461, 24.541], [9.978, 7.754, 16.646], [8.086, 0.7, 22.775], [2.636, 2.45, 19.985], [9.885, 9.76, 21.038], [1.082, 3.421, 22.591], [2.829, 8.712, 24.535], [6.333, 6.271, 24.594], [8.086, 2.166, 24.169], [6.333, 4.833, 23.07], [4.549, 3.243, 20.431], [4.584, 8.671, 22.584], [5.918, 1.932, 19.871], [2.941, 4.823, 20.836], [5.406, 8.408, 17.289], [7.48, 6.436, 13.876], [10.06, 7.538, 19.58], [7.318, 7.006, 20.39], [8.085, 7.419, 24.166], [2.684, 7.558, 20.312], [9.829, 3.458, 24.545], [9.485, 3.269, 17.186], [3.283, 5.995, 19.224], [1.08, 7.42, 24.168], [0.965, 9.777, 18.557], [9.83, 6.267, 24.596], [9.834, 10.081, 23.069], [9.833, 1.016, 24.596], [1.081, 5.947, 22.78], [6.46, 4.765, 17.68], [4.632, 4.351, 18.638], [8.08, 10.047, 19.055], [7.892, 1.548, 19.46], [2.833, 3.461, 24.546], [1.082, 2.166, 24.173], [9.556, 9.837, 17.414], [8.112, 5.928, 18.205], [1.841, 8.177, 15.284], [5.877, 10.131, 12.43], [9.887, 4.787, 20.996], [9.775, 5.11, 16.284], [6.75, 7.714, 11.872], [7.132, 1.045, 14.289], [7.197, 3.891, 16.128], [9.225, 4.455, 13.84], [4.468, 2.182, 14.655], [3.967, 8.897, 16.159], [0.763, 2.169, 16.962], [5.266, 4.644, 14.052], [7.971, 6.919, 15.916], [1.899, 6.336, 17.833], [2.949, 0.849, 17.951]]}, "structure_after_r2SCAN": {"cell_angstrom": [10.5, 10.5, 30.0], "elements": "O Si Si O O Si Si O O Si O O Si O O O O O Si O O O O O O O O O Si O O Si O O O Si Si O O O Si O O O Si O O Si O O Si Si Si O Si O O O O Si O O Si Si Si O Si Si O O O O Hf Hf O Hf Hf O O O Hf Hf O O O O O O O O O O Hf O O O Hf Hf Hf O O O O O O Hf O Hf O O O O O O O O O Hf Hf Hf O O O Hf O O O Hf O O Hf Hf Hf O O Hf O O Hf O O Hf O Hf Gd O Ba O O O Ba Ba O Ba O O O Ba Gd O Ba", "tags": "10001011111010010011000010101010111011110000100001011100011010100010011012111211221212221212222112122111222112121122222121111112121121222211112211111111111111111", "positions_angstrom": [[10.311, 0.107, 10.113], [2.773, 7.508, 6.285], [5.548, 6.995, 7.089], [3.584, 1.217, 8.03], [2.581, 2.187, 10.207], [3.217, 6.475, 8.796], [10.402, 4.932, 10.738], [3.103, 3.072, 12.632], [4.05, 10.415, 10.364], [4.403, 10.041, 11.948], [7.985, 2.466, 9.624], [2.497, 7.604, 7.885], [3.226, 1.792, 13.709], [8.548, 8.969, 6.127], [0.393, 4.509, 6.864], [9.653, 2.224, 15.074], [6.854, 7.806, 7.601], [10.115, 5.268, 9.227], [3.839, 1.321, 9.622], [4.023, 8.449, 12.004], [9.142, 8.653, 8.698], [6.147, 5.694, 6.328], [2.276, 0.732, 5.898], [8.913, 0.657, 7.664], [1.355, 4.356, 11.096], [10.33, 0.14, 5.52], [1.784, 1.737, 14.462], [8.212, 4.478, 7.571], [0.489, 1.329, 15.373], [4.796, 1.503, 5.748], [9.263, 3.916, 11.224], [2.027, 4.667, 6.818], [2.951, 6.774, 10.355], [8.868, 0.858, 12.346], [5.188, 2.18, 9.99], [0.05, 9.358, 9.118], [5.359, 3.78, 9.767], [3.362, 0.411, 12.843], [9.317, 8.803, 11.649], [1.464, 7.898, 12.383], [6.69, 4.342, 7.028], [7.545, 0.778, 5.404], [4.416, 7.71, 6.133], [2.776, 3.269, 6.408], [8.998, 10.443, 11.107], [5.593, 3.934, 8.171], [2.401, 5.958, 5.85], [9.656, 5.201, 7.679], [9.346, 6.672, 7.068], [7.19, 3.014, 12.503], [8.824, 0.057, 6.132], [2.745, 3.515, 11.126], [0.144, 7.852, 11.431], [0.745, 8.175, 9.964], [1.202, 10.078, 6.225], [2.55, 5.073, 8.306], [4.798, 6.534, 8.45], [10.119, 6.306, 11.578], [4.012, 4.368, 10.48], [6.364, 1.635, 6.161], [6.659, 4.448, 10.48], [6.475, 1.238, 7.743], [7.751, 3.294, 11.042], [3.366, 1.736, 6.515], [7.773, 1.135, 8.727], [0.888, 9.844, 7.816], [2.962, 7.225, 11.938], [8.456, 7.984, 7.393], [6.737, 3.186, 5.916], [3.352, 6.127, 12.994], [7.761, 10.505, 9.954], [1.851, 8.677, 5.632], [4.455, 8.65, 20.228], [4.546, 1.97, 23.969], [7.858, 3.445, 18.68], [7.995, 5.039, 20.136], [1.063, 8.69, 20.154], [2.795, 0.822, 24.393], [0.264, 4.078, 18.481], [8.379, 1.335, 17.308], [2.793, 9.888, 22.866], [6.298, 9.886, 22.864], [9.737, 1.869, 19.794], [4.546, 3.223, 22.388], [4.844, 9.587, 18.523], [6.298, 8.513, 24.334], [9.796, 8.512, 24.346], [8.057, 8.475, 22.383], [2.831, 9.797, 20.688], [2.794, 6.074, 24.395], [7.2, 8.722, 16.349], [4.546, 0.498, 22.578], [9.793, 4.632, 22.87], [8.045, 5.751, 22.575], [6.297, 0.821, 24.392], [4.81, 7.067, 18.859], [8.125, 8.57, 20.356], [4.545, 7.221, 23.966], [10.4, 6.082, 17.843], [1.038, 8.475, 22.383], [8.048, 3.225, 22.386], [0.256, 10.239, 15.389], [6.297, 9.444, 20.815], [5.84, 6.213, 16.486], [1.045, 0.502, 22.577], [2.792, 4.634, 22.873], [4.544, 5.748, 22.58], [0.727, 3.071, 20.21], [6.198, 4.397, 20.735], [6.297, 3.263, 24.34], [9.984, 7.556, 16.496], [8.048, 0.502, 22.574], [2.6, 2.283, 19.822], [9.858, 9.588, 20.834], [1.044, 3.224, 22.39], [2.791, 8.514, 24.334], [6.295, 6.073, 24.393], [8.048, 1.968, 23.968], [6.295, 4.635, 22.87], [4.494, 3.108, 20.251], [4.547, 8.473, 22.383], [5.836, 1.813, 19.598], [2.921, 4.654, 20.642], [5.398, 8.235, 17.15], [7.49, 6.274, 13.723], [10.051, 7.377, 19.386], [7.314, 6.847, 20.196], [8.047, 7.221, 23.966], [2.636, 7.365, 20.145], [9.791, 3.261, 24.344], [9.527, 3.054, 17.142], [3.243, 5.842, 19.038], [1.042, 7.222, 23.967], [1.03, 9.544, 18.373], [9.792, 6.069, 24.395], [9.796, 9.883, 22.868], [9.795, 0.818, 24.395], [1.043, 5.749, 22.579], [6.428, 4.576, 17.538], [4.583, 4.222, 18.462], [8.038, 9.906, 18.888], [7.794, 1.379, 19.221], [2.795, 3.263, 24.345], [1.045, 1.968, 23.972], [9.59, 9.663, 17.291], [8.089, 5.751, 18.045], [1.848, 7.972, 15.277], [5.924, 10.072, 12.402], [9.842, 4.59, 20.806], [9.758, 4.876, 16.214], [6.776, 7.655, 11.855], [7.119, 1.024, 14.363], [7.087, 3.758, 15.936], [9.251, 4.293, 13.807], [4.489, 2.107, 14.617], [4.011, 8.75, 15.979], [0.71, 1.859, 16.919], [5.27, 4.594, 14.008], [7.963, 6.748, 15.808], [1.89, 6.199, 17.621], [2.991, 0.675, 17.848]]}, "run_times": ["melt and quench of 2 cells with the learned potential PET-MAD, 64 runs (161 atoms): 1,948 to 7,378 s each on 4 vCPUs (AMD EPYC, Intel Xeon).", "r²SCAN relaxation in VASP, 126 runs (161 atoms): 1,208 to 7,001 s each on 16 vCPUs (AMD EPYC, Intel Xeon).", "HSE06 single point in VASP, 4 runs (161 atoms): 1,937 to 2,268 s each on 16 vCPUs (AMD EPYC)."]}